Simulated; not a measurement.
{"formula": "ScSnH", "space_group": "P-6m2", "property": "optical response and colour of a metal", "method": {"name": "r²SCAN", "program": "dft", "known_error": "In our tests on 21 metals, its reflectance near 633 nm missed the measured one by 4 percentage points in the median, but by 19 to 28 in copper, TiN and AuAl₂, and in an earlier test by 38 in VN."}, "notes": ["The spectrum is that of independent particles, without local fields or spin–orbit coupling. The free electrons' damping isn't calculated, but taken as 0.1 eV. The transitions between bands are smeared by 0.1 eV, and their lifetimes, which would smooth peaks and dips, are left out.", "A reflectance is a flat surface's at normal incidence, and the colour is that of its mirror reflection in daylight. They and ε are means over polarisations. The film is free-standing and has that mean ε, and the sunlight is AM1.5G. The sphere is far smaller than the wavelength, and a value for a range is a mean over photon energy.", "The lowest plasmon is taken as the first energy at which ε₁ rises through zero with an ε₂ under 2, or under 5 if that zero is sharp. The strongest peak of energy loss can lie far higher. Over 8 eV ε₁ often grazes zero, so the plasmon can be many eV wide, and another zero could have counted. Its energy hasn't been tested against measurement."], "structure": {"cell": {"a": 3.395, "c": 4.894}, "sites": [["Sc", "1a", 0, 0, 0], ["Sn", "1d", "1/3", "2/3", 0.5], ["H", "1e", "2/3", "1/3", 0]], "relaxed_in": "r²SCAN", "starting_structure": "a calculated one from the Alexandria database"}, "values": {"unscreened_plasma_energy_of_free_electrons_eV": 5.62, "least_unscreened_plasma_energy_over_polarisations_eV": 2.61, "polarisation_of_plasmon_and_onset": "across c", "lowest_plasmon_eV": 15.22, "interband_onset_eV": 0.73, "reflectance_percent": {"450 nm": 51, "550 nm": 50, "633 nm": 46, "650 nm": 46}, "permittivity_at_633_nm": {"ε1": 7.4, "ε2": 17}, "interband_ε2": {"0.5 eV": 0.0, "0.75 eV": 1.0, "1 eV": 7.0, "1.25 eV": 14, "1.5 eV": 12, "2 eV": 17, "3 eV": 19, "5 eV": 9.8}, "colour_CIELAB": {"L*": 76, "a*": -3, "b*": -2, "C*": 3}, "sunlight_absorbed_by_an_opaque_piece_percent": 45, "daylight_through_a_10_nm_film_percent": 24, "width_of_hyperbolic_range_eV": 0.6, "absorption_of_a_small_sphere_in_water_um2_per_um3": {"400 to 700 nm": 12, "700 to 1350 nm": 7.1}, "mean_interband_ε2_from_800_to_2500_nm": 7.2}, "ground_state": {"method": "r²SCAN", "program": "dft", "energy_above_hull_meV_per_atom": 0, "magnetic_order": "none"}, "notes_on_the_results": {"notes": ["The free electrons' plasma energy is 5.62 eV (6.6 across c and 2.6 along c). The plasmon is given for light polarised across c, where the crystal conducts best. That polarisation's ε₁ first rises through zero at 1.52 eV, but with an ε₂ of 11 that is too damped to count as a plasmon. The lowest zero that is sharp, or has little loss, is the plasmon at 15.22 eV. By axis, the lowest plasmons are: none under 8 eV (a zero at 1.52 eV is too damped) across c and 0.54 eV along c.", "Up to 8 eV, the mean ε₂ of the transitions between bands has local peaks of 19 at 2.2 eV and 19 at 3.0 eV. For light polarised across c, the ε₂ of the transitions between bands first reaches 1 at 0.73 eV. A clear window, in which it stays under 1 just above the plasmon, is looked for only where the plasmon lies under 5 eV.", "At 633 nm, depending on the polarisation, it reflects 48% across c and 44% along c, a contrast of 3 points by the unrounded values.", "Between 0.5 and 5 eV, a small sphere of it in water absorbs with its most prominent peak at 1.46 eV, where its cross-section for each volume is 11 μm² per μm³ and ε is −2.1 + 11i for the polarisation that absorbs most. By 5 eV that cross-section has risen further, to 59. The sphere's plasmon needs ε₁ near −3.5 and a small ε₂.", "From 0.59 eV to 1.19 eV the crystal is hyperbolic: ε₁ is negative for one polarisation and positive for another, and in both larger in size than ε₂. The loss matters least at 0.70 eV, where ε is −67 + 13i across c and 11 + 2.0i along c. Its lower end is set by the positive ε₁, and just beyond it ε is 3.1 + 3.4i along c. Its upper end is set by the negative ε₁, and just beyond it ε is −12 + 12i across c."]}, "run_times": {"this_property": ["r²SCAN single point with independent-particle optics (3 atoms, 1,521 k-points, 35 bands, k·p interpolation between the k-points): 13 s on 4 vCPUs (AMD EPYC)."]}}